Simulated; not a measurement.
{"formula": "KLi2SbS4", "space_group": "I-42m", "property": "Bader charges", "method": {"name": "r²SCAN, with Bader's analysis of the density", "program": "our DFT code", "known_error": "In our tests on over 100 crystals, our DFT code's and VASP's mean charges of an element differed by 0.01 e in the median, and by about 0.3 e at most, in perchlorates, where our DFT code's match a calculation with all the electrons."}, "notes": ["A Bader charge is not an oxidation state: in a salt it's usually smaller, and in an alloy it also counts how the atoms share the space.", "Our own script averages the atoms' charges, and gives any maximum of the density on a bond between two like atoms of a non-metal or metalloid to those atoms.", "The values leave out spin–orbit coupling.", "The remaining notes are on the crystal's structure and ground state.", "The gap in r²SCAN is typically 20 to 30% too narrow, by our tests."], "values": {"mean_charges_e": {"K": 0.83, "Li": 0.9, "Sb": 1.68, "S": -1.08}, "mean_basin_volumes_Å3": {"K": 20.4, "Li": 4.2, "Sb": 18.2, "S": 36.3}}, "structure": {"cell": {"a": 6.725, "c": 8.49}, "sites": [["K", "2a", 0, 0, 0], ["Li", "4d", 0, 0.5, 0.25], ["Sb", "2b", 0, 0, 0.5], ["S", "8i", 0.2011, 0.2011, 0.3405]], "relaxed_in": "r²SCAN", "starting_structure": "a calculated one, made by putting other elements into a structure from the Materials Project or the Crystallography Open Database and relaxing it with the learned potential PET-OMat"}, "ground_state": {"method": "r²SCAN", "program": "our DFT code", "energy_above_hull_meV_per_atom": 0, "magnetic_order": "none"}, "run_times": {"this_property": ["Our DFT code, r²SCAN single point with Bader charges (8 atoms, 192 k-points): 9 s on 4 vCPUs (AMD EPYC)."]}}